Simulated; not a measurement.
{"material": "amorphous SiO₂/largely crystalline HfO₂ with an oxide layer of 75% Al and 25% Sn", "family": "dipole layers between amorphous silica and largely crystalline hafnia", "design": {"dopant": "Sn", "codopant": "Al", "share": 75}, "added_cations_1e14_per_cm2": {"Al": 5.44, "Sn": 1.81}, "method": "Learned potentials made this structure. NEP89 quenched the two films, and PET-MAD relaxed them, and then, with every mass set to 25 u, melted the middle of the stack at 5000 K, held it at 3200 K for 4.5 ps, cooled it to 1400 K in 9 ps and then to 100 K, and relaxed it. r²SCAN at 500 eV (PAW, Γ point, dipole correction) then relaxed it for up to 12 steps, towards 0.12 eV/Å. Atoms tagged 0 stayed where the potentials put them, and those tagged 2 moved as one body. The undoped stacks' and crystalline oxides' values were calculated beforehand in the DFT code, with the same PAW files. A threshold shift is the vacuum step of a blank, which is the same stack with a layer of HfO₂, less this stack's.", "check_against_measurements": "This method missed its check: for six elements, differences between mean shifts were 0.32 V off, where 0.25 was allowed and predicting no change gives 0.44. That supports a large change's direction, and not its size. The other quantities are unchecked. Measured with Al alone, in other stacks: +40 mV for each 10¹⁴/cm² (Suarez-Segovia et al., IEEE Electron Device Letters), and +0.12 V for 0.56 nm of its oxide (Zheng et al., IEEE Transactions on Electron Devices, 2022). No measured shift was compared for Sn.", "limits": "There is no silicon channel, gate metal or fixed charge, and the layer was put at the interface by hand. The potentials have no explicit long-range electrostatics. PET-MAD's energies favour large dipoles more than r²SCAN's do, so it probably exaggerates differences between layers. The slab's free faces can set its gap. The melt's height is fixed by an assumed volume for each oxide, which the added thickness mostly repeats.", "note": "This is one small glass. Its step scatters from glass to glass by 0.6 to 1.2 V, depending on the layer, so only the mean of many is a prediction. A state's shares are as the DFT code divides it among the atoms, and another division would give other shares.", "zero_of_the_shifts": "The blank only adds HfO₂ to HfO₂, which should shift nothing, yet its vacuum step lies 0.26 ± 0.05 V from that of the stack with no layer, for an unknown cause. So the zero of these shifts is unsure by about that much, and those from the blank were mostly more negative than the measured ones. This layer's mean shift is negative from the blank and positive from the stack with no layer, so the calculation doesn't show which way it moves a threshold.", "threshold_shift_of_all_cells_V": {"mean": -0.05, "standard_error": 0.076, "cells": 117, "mean_from_the_stack_with_no_layer": 0.253}, "r2SCAN": {"vacuum_step_hafnia_less_silica_eV": -2.447, "slab_gap_eV": 2.886, "highest_filled_state_shares": {"O": 0.95, "Si": 0.02, "Hf": 0.01, "Sn": 0.0, "Al": 0.02}, "lowest_empty_state_shares": {"O": 0.56, "Si": 0.02, "Hf": 0.02, "Sn": 0.36, "Al": 0.04}, "threshold_shift_V": 0.77, "largest_force_left_eV_per_angstrom": 0.532, "dopants": {"Al": {"effective_coordination_number": 3.99, "oxygen_bond_angstrom": 1.774, "share_of_its_oxygens_on_Si": 0.4, "share_of_its_oxygens_on_Hf": 0.45}, "Sn": {"effective_coordination_number": 4.27, "oxygen_bond_angstrom": 2.006, "share_of_its_oxygens_on_Si": 0.62, "share_of_its_oxygens_on_Hf": 0.0}}, "Si_O_Si_bridges": 40, "oxygens_on_one_Si": 16, "O_O_bonds": 0}, "structure_from_the_learned_potentials": {"cell_angstrom": [10.5, 10.5, 29.0], "elements": "O O O O Si O O Si Si Si O O Si O O O O Si Si O O O O O Si Si O Si O O O O O Si Si Si O Si Si Si Si O O O O O O Si O O O O O O O O O O Si Si Si O O Si O O Si O O O Si O O O Hf O O Hf O O O Hf O O Hf O Hf Hf O O O O Hf Hf Hf O O O Hf Hf O O O O O O O Hf Hf Hf Hf O O Hf Hf O O O O Hf O O Hf Hf O Hf O Hf O O O Hf O O O O O O Hf O O O O O Sn Al O Sn O O O O Al Al Al Al O O Al O O O O O O", "tags": "010010111110011101101110100110101000000001110010011010100001000001101110212112121222212221121112211222222211111112221111121121121212121222221211111111111111111111111", "positions_angstrom": [[6.782, 2.084, 7.604], [8.571, 8.824, 10.752], [2.41, 1.189, 8.401], [6.141, 0.869, 5.364], [3.134, 8.899, 10.761], [6.708, 7.78, 6.633], [3.796, 7.427, 10.519], [4.297, 1.725, 13.648], [9.786, 5.06, 9.827], [5.27, 6.881, 10.905], [10.484, 7.074, 12.83], [4.824, 8.987, 5.485], [7.979, 6.825, 7.051], [6.906, 5.02, 13.977], [5.086, 5.386, 10.294], [0.466, 5.084, 11.022], [10.348, 5.186, 8.286], [2.608, 2.167, 9.713], [8.055, 7.548, 9.91], [9.706, 1.882, 8.007], [3.324, 1.208, 10.768], [5.302, 1.613, 12.357], [8.768, 6.19, 10.4], [5.014, 4.557, 7.801], [4.85, 0.776, 11.053], [10.426, 5.354, 6.671], [1.465, 5.712, 6.219], [0.2, 5.52, 12.63], [2.205, 9.234, 9.447], [2.702, 5.34, 8.496], [9.066, 3.627, 10.106], [10.083, 3.88, 6.114], [7.861, 0.281, 12.639], [9.359, 0.531, 8.841], [7.016, 2.098, 5.991], [4.957, 0.007, 6.092], [5.346, 5.989, 5.543], [6.513, 0.741, 8.461], [1.21, 9.049, 8.124], [5.143, 7.518, 6.152], [9.977, 2.309, 6.46], [6.453, 7.554, 10.012], [9.11, 4.994, 15.806], [9.437, 4.485, 12.929], [9.336, 6.486, 6.175], [7.905, 10.429, 8.48], [3.631, 3.398, 9.58], [2.366, 6.455, 7.37], [0.948, 1.643, 6.125], [4.571, 9.675, 11.054], [5.998, 1.084, 9.939], [7.331, 5.355, 7.24], [10.136, 9.794, 12.684], [8.602, 1.874, 5.651], [1.147, 2.521, 10.244], [1.222, 7.476, 7.915], [6.362, 3.542, 5.591], [3.753, 7.246, 7.015], [2.174, 0.802, 6.805], [4.251, 7.201, 16.136], [5.979, 4.816, 6.521], [10.334, 9.829, 8.4], [5.356, 10.391, 7.69], [4.13, 4.898, 9.118], [1.809, 9.721, 6.777], [2.238, 8.852, 12.075], [5.632, 5.939, 13.777], [3.577, 0.885, 5.985], [9.41, 0.771, 10.5], [5.486, 6.821, 15.165], [8.953, 10.09, 11.648], [8.545, 7.534, 8.37], [7.656, 5.548, 21.809], [7.736, 1.114, 18.335], [2.404, 6.667, 22.106], [2.473, 7.278, 19.784], [3.026, 6.136, 16.052], [9.406, 1.416, 22.107], [9.366, 1.856, 20.036], [7.654, 8.074, 21.617], [1.399, 4.969, 13.525], [4.154, 4.083, 23.206], [4.146, 2.827, 21.623], [5.904, 8.04, 23.569], [2.404, 1.418, 22.107], [2.903, 2.508, 13.389], [5.906, 6.666, 22.101], [4.153, 9.332, 23.204], [2.407, 5.233, 23.636], [9.486, 6.877, 19.941], [0.433, 1.261, 18.22], [0.651, 8.073, 21.62], [7.757, 7.991, 19.461], [2.387, 0.546, 18.029], [4.093, 3.12, 19.485], [5.907, 5.232, 23.629], [0.652, 2.824, 21.625], [9.328, 9.368, 19.19], [5.693, 0.447, 18.16], [5.905, 1.416, 22.106], [9.405, 2.788, 23.577], [2.402, 8.04, 23.575], [5.904, 10.48, 23.632], [2.405, 10.482, 23.633], [4.154, 0.301, 21.814], [7.654, 2.824, 21.622], [4.838, 7.066, 17.698], [6.11, 5.29, 18.238], [7.46, 2.804, 19.487], [0.718, 2.837, 19.542], [4.374, 8.042, 19.426], [7.903, 2.556, 14.842], [9.592, 10.482, 15.763], [0.654, 9.329, 23.204], [7.655, 9.328, 23.203], [9.405, 10.479, 23.634], [4.265, 5.151, 13.598], [4.04, 1.764, 17.948], [5.987, 6.797, 19.977], [9.357, 5.527, 17.605], [0.607, 6.623, 17.782], [7.655, 0.299, 21.815], [2.182, 5.066, 17.62], [2.863, 4.134, 14.485], [9.404, 8.037, 23.572], [0.604, 7.972, 19.258], [0.221, 4.128, 18.159], [7.656, 4.082, 23.202], [5.758, 1.6, 19.938], [9.403, 5.231, 23.631], [6.151, 0.748, 16.33], [0.655, 4.08, 23.209], [2.371, 1.593, 19.94], [5.903, 2.791, 23.574], [2.103, 0.424, 16.062], [0.655, 0.297, 21.814], [0.656, 5.546, 21.816], [2.403, 2.791, 23.579], [9.406, 6.665, 22.102], [4.146, 8.076, 21.62], [4.941, 2.683, 14.82], [4.154, 5.55, 21.815], [6.5, 3.504, 17.269], [6.218, 9.228, 19.113], [10.187, 2.794, 11.484], [8.394, 4.298, 14.376], [4.034, 0.188, 13.99], [8.949, 0.941, 14.18], [8.181, 4.532, 18.915], [3.826, 8.718, 15.999], [4.166, 4.664, 18.11], [10.322, 1.962, 13.213], [9.355, 0.56, 18.692], [0.669, 9.814, 16.056], [6.343, 2.425, 15.839], [3.005, 9.798, 14.96], [1.092, 9.287, 17.765], [7.674, 6.808, 17.845], [0.838, 8.567, 13.015], [5.858, 4.109, 19.867], [5.753, 6.898, 12.443], [3.799, 9.794, 18.708], [1.389, 8.979, 14.664], [2.298, 4.131, 19.584], [2.154, 3.67, 16.333]]}, "structure_after_r2SCAN": {"cell_angstrom": [10.5, 10.5, 29.0], "elements": "O O O O Si O O Si Si Si O O Si O O O O Si Si O O O O O Si Si O Si O O O O O Si Si Si O Si Si Si Si O O O O O O Si O O O O O O O O O O Si Si Si O O Si O O Si O O O Si O O O Hf O O Hf O O O Hf O O Hf O Hf Hf O O O O Hf Hf Hf O O O Hf Hf O O O O O O O Hf Hf Hf Hf O O Hf Hf O O O O Hf O O Hf Hf O Hf O Hf O O O Hf O O O O O O Hf O O O O O Sn Al O Sn O O O O Al Al Al Al O O Al O O O O O O", "tags": "010010111110011101101110100110101000000001110010011010100001000001101110212112121222212221121112211222222211111112221111121121121212121222221211111111111111111111111", "positions_angstrom": [[6.782, 2.084, 7.604], [8.484, 8.758, 10.755], [2.41, 1.189, 8.401], [6.141, 0.869, 5.364], [3.172, 8.989, 10.777], [6.708, 7.78, 6.633], [3.748, 7.482, 10.572], [4.284, 1.868, 13.405], [9.797, 5.05, 9.807], [5.259, 6.958, 10.805], [10.438, 7.037, 12.631], [4.824, 8.987, 5.485], [7.979, 6.825, 7.051], [7.288, 5.085, 13.397], [5.049, 5.435, 10.294], [0.618, 5.313, 10.749], [10.348, 5.186, 8.286], [2.62, 2.155, 9.722], [8.003, 7.491, 9.877], [9.706, 1.882, 8.007], [3.357, 1.143, 10.723], [5.369, 1.827, 12.186], [8.652, 6.094, 10.358], [5.014, 4.557, 7.801], [4.909, 0.807, 11.018], [10.426, 5.354, 6.671], [1.465, 5.712, 6.219], [0.463, 5.562, 12.349], [2.152, 9.246, 9.519], [2.702, 5.34, 8.496], [9.169, 3.59, 10.16], [10.083, 3.88, 6.114], [7.777, 0.104, 12.689], [9.359, 0.531, 8.841], [7.016, 2.098, 5.991], [4.957, 0.007, 6.092], [5.346, 5.989, 5.543], [6.513, 0.741, 8.461], [1.21, 9.049, 8.124], [5.143, 7.518, 6.152], [9.977, 2.309, 6.46], [6.391, 7.567, 9.818], [9.361, 5.133, 15.426], [9.897, 4.337, 12.755], [9.336, 6.486, 6.175], [7.905, 10.429, 8.48], [3.629, 3.395, 9.598], [2.366, 6.455, 7.37], [0.948, 1.643, 6.125], [4.656, 9.691, 11.01], [6.058, 1.105, 9.931], [7.331, 5.355, 7.24], [10.147, 9.718, 12.567], [8.602, 1.874, 5.651], [1.189, 2.477, 10.361], [1.222, 7.476, 7.915], [6.362, 3.542, 5.591], [3.753, 7.246, 7.015], [2.174, 0.802, 6.805], [4.51, 7.208, 15.607], [5.979, 4.816, 6.521], [10.334, 9.829, 8.4], [5.356, 10.391, 7.69], [4.13, 4.898, 9.118], [1.809, 9.721, 6.777], [2.376, 9.009, 12.229], [5.946, 5.914, 13.446], [3.577, 0.885, 5.985], [9.353, 0.728, 10.516], [5.872, 6.568, 14.971], [8.888, 10.01, 11.65], [8.545, 7.534, 8.37], [7.952, 5.661, 21.207], [8.012, 1.241, 17.726], [2.7, 6.78, 21.504], [2.773, 7.384, 19.232], [3.279, 6.15, 15.615], [9.702, 1.528, 21.505], [9.663, 1.971, 19.392], [7.949, 8.187, 21.015], [1.768, 5.289, 13.21], [4.45, 4.196, 22.604], [4.442, 2.939, 21.021], [6.2, 8.152, 22.967], [2.699, 1.531, 21.505], [2.906, 2.67, 13.158], [6.202, 6.778, 21.499], [4.449, 9.445, 22.602], [2.702, 5.346, 23.034], [9.745, 7.021, 19.355], [0.756, 1.482, 17.526], [0.947, 8.186, 21.018], [8.062, 8.223, 18.892], [2.733, 0.775, 17.331], [4.448, 3.245, 18.894], [6.203, 5.344, 23.028], [0.948, 2.937, 21.023], [9.606, 9.527, 18.552], [6.03, 0.574, 17.534], [6.201, 1.529, 21.504], [9.701, 2.901, 22.976], [2.698, 8.153, 22.973], [6.2, 10.593, 23.03], [2.701, 10.595, 23.032], [4.45, 0.414, 21.212], [7.95, 2.936, 21.02], [5.018, 7.3, 17.184], [6.377, 5.496, 17.782], [7.761, 2.936, 18.876], [1.003, 2.91, 18.956], [4.648, 8.272, 18.863], [7.986, 2.767, 14.571], [9.697, 10.545, 15.86], [0.95, 9.442, 22.603], [7.951, 9.441, 22.601], [9.701, 10.591, 23.032], [4.593, 5.104, 13.278], [4.431, 1.898, 17.288], [6.249, 6.962, 19.389], [9.618, 5.789, 17.176], [0.898, 6.862, 17.246], [7.951, 0.412, 21.214], [2.418, 5.255, 17.29], [3.085, 4.309, 14.238], [9.699, 8.15, 22.97], [0.903, 8.143, 18.768], [0.455, 4.439, 17.883], [7.952, 4.195, 22.6], [6.062, 1.71, 19.329], [9.699, 5.344, 23.03], [6.631, 0.813, 15.64], [0.951, 4.193, 22.607], [2.7, 1.661, 19.317], [6.199, 2.904, 22.972], [2.277, 0.386, 15.438], [0.951, 0.41, 21.212], [0.952, 5.659, 21.214], [2.699, 2.903, 22.977], [9.702, 6.778, 21.501], [4.442, 8.189, 21.018], [4.928, 2.788, 14.618], [4.449, 5.663, 21.213], [6.655, 3.486, 16.962], [6.485, 9.43, 18.626], [10.168, 2.613, 11.526], [8.675, 4.355, 14.051], [4.073, 0.319, 13.598], [8.658, 0.895, 14.292], [8.363, 4.739, 18.334], [4.088, 8.603, 15.034], [4.462, 4.864, 17.631], [10.139, 1.744, 13.26], [9.66, 0.65, 17.751], [0.852, 9.865, 15.761], [6.436, 2.609, 15.444], [2.998, 9.649, 14.194], [1.465, 9.505, 17.424], [7.923, 7.044, 17.302], [0.792, 8.488, 12.874], [6.155, 4.26, 19.396], [5.888, 7.068, 12.288], [4.15, 9.936, 17.906], [1.336, 8.788, 14.511], [2.636, 4.197, 19.105], [2.342, 3.761, 16.1]]}, "run_times": ["melt and quench of 2 cells with the learned potential PET-MAD, 64 runs (165 atoms): 2,051 to 6,573 s each on 4 vCPUs (AMD EPYC, Intel Xeon).", "r²SCAN relaxation, 127 runs (165 atoms): 98 to 1,062 s each on 16 vCPUs (AMD EPYC, Intel Xeon).", "HSE06 single point, 3 runs (165 atoms): 389 to 684 s each on 16 vCPUs (AMD EPYC)."]}